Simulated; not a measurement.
{"material": "amorphous Nb₆₉Ta₁₈Ti₁₃ oxide", "nominal_atomic_percent": {"Nb": 20.09, "O": 70.89, "Ta": 5.24, "Ti": 3.78}, "how_its_cells_were_made": "The learned potential PET-MAD-S 1.6 cooled 6 melts of about 101 atoms (starting temperature 3300 to 3700 K) at 72 to 81 K/ps, with its pressure corrected to DFT's, to 45% of their starting temperature, and then to 300 K in a few ps. VASP, in r²SCAN+rVV10 without spin, then relaxed each glass's atoms and volume at 0 K. Springs kept the hot anions from pairing. So fast a quench leaves more disorder than a real glass has, and the composition may really crystallise or unmix.", "cells": 6, "density": {"method": "The volume that VASP's r²SCAN+rVV10 gave after the learned potential's quench.", "known_error": "It was 4% from the measured density (root mean square) in 45 oxide glasses and dense films.", "caution": "Some of these results are doubtful; see the notes after them.", "g_per_cm3": 4.78, "notes_on_the_results": {"caution": ["In cell 1, 6.5% of the volume lies over 2.2 Å from any atom, where another cell of this glass has 0%. Such holes can put the density, the conductivity and the dielectric constants far under a dense film's."]}}, "thermal_conductivity": {"method": "Calculated by the harmonic theory of Allen and Feldman, in r²SCAN+rVV10 without spin, by our plane-wave PAW DFT code. That relaxed each cell's atoms again at its volume, to 0.003 eV/Å, and found its force constants by perturbation theory, at 500 eV and Γ. They were interpolated to 4×4×4 wavevectors, with the long-ranged forces of the Born charges. A mode's diffusivity sums its couplings to the others by the heat flux, and we gave that sum's delta function a Gaussian's standard deviation of 1.1 to 1.2 meV, which is four spacings of the lower half of the modes. The modes have Bose–Einstein statistics, and the structure is frozen at every temperature. Anharmonicity, the long free paths of sound waves, any electrons' heat and a film's interfaces are left out.", "known_error": "It usually reads low, and it failed its check on films. For about 55 bulk oxide glasses at room temperature, it gave a median 0.8 of the measured value, and 0.65 to 1.1 for eight in ten. About a quarter of those were measured as diffusivities, which we multiplied by our own heat capacities. For 19 oxide and nitride films the median was 0.8 too, but that range was 0.5 to 1.6, and it predicted the changes between one laboratory's films no better than assuming none. In–Zn and In–Ga–Zn oxides read 0.45 to 0.75, and no oxide of Hf or Zr could be checked. Other temperatures are nearly unchecked, and the cold values can be much lower still, as Si₃N₄'s was at 100 K.", "numerical_tests": "In tests on three to fourteen oxide cells each, other k-points, a higher cutoff or HSE06 moved the value at 300 K by under 2%. Twice the atoms moved Al₂O₃'s by 2%, and SiO₂'s by −1 ± 8%. VASP's force constants, with our own sum, agreed within 3% in two cells.", "cautions": ["Some of these results are doubtful; see the notes after them."], "at_300_k_w_per_m_k": 0.753, "its_standard_error_over_the_cells": 0.03, "by_cell_at_300_k_w_per_m_k": {"1": 0.646, "2": 0.737, "3": 0.786, "4": 0.742, "5": 0.732, "6": 0.876}, "thermal_diffusivity_at_300_k_mm2_per_s": 0.353, "by_temperature_w_per_m_k": {"100 K": 0.392, "150 K": 0.533, "200 K": 0.631, "250 K": 0.702, "300 K": 0.753, "400 K": 0.82, "500 K": 0.859, "600 K": 0.883}, "notes_on_the_results": {"cautions": ["In cells 2, 3 and 5, some interpolated modes away from Γ are imaginary, and are left out."]}}, "minimum_thermal_conductivity": {"method": "Cahill and Pohl's formula, for comparison, with the speeds of sound from Voigt's averages of VASP's r²SCAN+rVV10 elastic constants. For those a learned potential proposed how the ions follow a strain.", "known_error": "For about 75 oxides and nitrides, the value at 300 K was a median 1.0 times the measured one, and 0.7 to 1.6 for eight in ten. Such cells' Young's moduli average about a fifth under the measured ones, so the speeds are probably a tenth low.", "longitudinal_and_transverse_speeds_km_per_s": [4.35, 2.44], "at_300_k_w_per_m_k": 0.8, "at_high_temperature_w_per_m_k": 0.87}, "thermodynamics": {"method": "Our harmonic sums over the same r²SCAN+rVV10 modes of our DFT code, at constant volume.", "known_error": "They weren't checked against measurements. They leave out anharmonicity, expansion, the glass transition and the configurational entropy.", "heat_capacity_j_per_g_k": {"100 K": 0.185, "150 K": 0.278, "200 K": 0.35, "250 K": 0.405, "300 K": 0.446, "400 K": 0.499, "500 K": 0.531, "600 K": 0.55}, "vibrational_entropy_at_300_k_j_per_k_and_mole_of_atoms": 19.6, "zero_point_energy_mev_per_atom": 71.8}, "vibrations": {"method": "Our sums over the same harmonic r²SCAN+rVV10 modes and Allen–Feldman diffusivities of our DFT code, with the cells pooled. A participation ratio is 1 where all atoms share a mode's energy equally.", "known_error": "They weren't checked against measurements. In four cells of various glasses, VASP's wavenumbers agreed within about 5 cm⁻¹ (root mean square). So small a cell describes the lowest band poorly, and overstates a localised mode's participation ratio.", "columns": ["per cent of the modes", "their mean diffusivity in mm²/s", "per cent of the conductivity at 300 K", "their mean participation ratio at Γ", "per cent of the infrared intensity at Γ, by the Born charges of every cell"], "by_wavenumber_per_cm": {"0 to 100": [9.3, 0.618, 21.8, 0.29, 0.9], "100 to 200": [17.0, 0.416, 25.9, 0.41, 6.2], "200 to 300": [18.0, 0.356, 21.8, 0.44, 12.9], "300 to 400": [14.0, 0.273, 11.7, 0.39, 13.0], "400 to 500": [12.7, 0.223, 7.5, 0.31, 13.7], "500 to 600": [8.7, 0.225, 4.4, 0.23, 22.9], "600 to 700": [8.9, 0.211, 3.4, 0.23, 21.1], "700 to 800": [3.1, 0.198, 0.9, 0.18, 4.5], "800 to 900": [4.2, 0.381, 1.8, 0.23, 3.2], "900 to 1000": [4.1, 0.212, 0.8, 0.14, 1.5], "1000 to 1100": [0.2, 0.018, 0.0, 0.03, 0.0]}}, "dielectric_response": {"method": "Perturbation theory in r²SCAN+rVV10 by our DFT code, on a shifted 2×2×2 mesh, with the ions' part from the harmonic modes at Γ. One soft mode can dominate that part in a cell, so these are medians over every cell.", "known_error": "These weren't themselves checked against measurements. In 356 oxide cells both constants were a median 2% above those of a method in VASP, whose static constant erred by about 25% against measured oxides. That one was 1.6 to 1.8 times too high for five of nine films with much La or Zr, and only 0.4 to 0.6 of the four highest measured constants, those of Nb₂O₅, SrTa₂O₆, LaLuO₃ and a bismuth borate.", "electronic_dielectric_constant": 4.54, "static_dielectric_constant": 24.8, "mean_born_charges_e": {"Nb": 6.4, "O": -2.56, "Ta": 6.4, "Ti": 5.14}}, "run_times": ["r²SCAN+rVV10 relaxation, perturbation theory with a field and Allen–Feldman sums in our DFT code, 6 runs (96 to 103 atoms): 487 to 889 s each on 16 vCPUs (AMD EPYC)."]}